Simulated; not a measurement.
{"formula": "Zr4Ru7As6", "space_group": "Im-3m", "property": "electric field gradients and quadrupole couplings", "method": {"name": "r²SCAN", "program": "dft", "known_error": "In our tests on 74 crystals, 83 quadrupole couplings of various elements lay typically 10% from the measured ones, and within 25% four times in five, though small ones can be far off."}, "notes": ["The gradients are for atoms at rest. Vzz is the tensor's principal value of largest size. A coupling is the size of eQVzz/h, for the isotope's tabulated quadrupole moment Q (Stone, IAEA, INDC(NDS)-0833, 2021). A site's number counts its element's sites in the structure's order."], "caution": "Some of these results are doubtful; see the notes after them.", "values": {"sites": {"Zr": {"Vzz_1e21_V_per_m2": 17.8, "asymmetry": 0.0, "isotope": "91Zr", "quadrupole_coupling_size_MHz": 75.8, "highest_NQR_line_MHz": 22.7}, "Ru1": {"Vzz_1e21_V_per_m2": 0.0}, "Ru2": {"Vzz_1e21_V_per_m2": 2.0, "asymmetry": 0.0, "isotope": "101Ru", "quadrupole_coupling_size_MHz": 22.2, "highest_NQR_line_MHz": 6.66}, "As": {"Vzz_1e21_V_per_m2": 1.83, "asymmetry": 0.0, "Vzz_axis": "along ⟨100⟩ (towards a neighbouring Ru)", "isotope": "75As", "quadrupole_coupling_size_MHz": 13.8, "highest_NQR_line_MHz": 6.88}}}, "structure": {"cell": {"a": 8.135}, "sites": [["Zr", "8c", 0.25, 0.25, 0.25], ["Ru", "2a", 0, 0, 0], ["Ru", "12d", 0.25, 0, 0.5], ["As", "12e", 0.3147, 0, 0]], "relaxed_in": "r²SCAN", "starting_structure": "a calculated one from the Alexandria database"}, "ground_state": {"method": "r²SCAN", "program": "dft", "energy_above_hull_meV_per_atom": 0, "magnetic_order": "none"}, "notes_on_the_results": {"notes": ["Among the atoms of As, Vzz lies along 3 different directions.", "By Löwdin's projections, As's p orbital along the axis of Vzz holds 1.18 electrons, and the two across it 1.23 each on average. These counts move charge from anions to cations, so they compare only between sites with like neighbours, and to about 0.03 electron. In our tests an imbalance of under 0.2 electron followed the gradient poorly.", "At Zr and Ru2, a coarser mesh of k-points may change the gradient by up to a quarter, or by 0.04 × 10²¹ V/m² where it is small."]}, "run_times": {"this_property": ["r²SCAN single point with electric field gradients (17 atoms, 9×9×9 k-mesh): 15 s on 16 vCPUs (Intel Xeon).", "r²SCAN single point with electric field gradients (17 atoms, 7×7×7 k-mesh): 31 s on 4 vCPUs (Intel Xeon).", "r²SCAN single point (17 atoms, 7×7×7 k-mesh): 41 s on 4 vCPUs (Intel Xeon).", "Together these used 8.8 vCPU-minutes."]}}